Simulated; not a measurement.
{"formula": "Ag3TeS", "space_group": "P-1", "property": "plasma frequency and Fermi velocity", "method": {"name": "r²SCAN", "program": "The DFT code and BoltzTraP2 26.3.1", "known_error": "In our tests on 28 metals, its plasma frequencies missed the measured ones by 13% in the median and were mostly too high, most of all in the magnets Fe and FeSn, at 1.7 and 2.6 times the measured."}, "notes": ["BoltzTraP2 interpolated the bands from 1353 irreducible k-points. The sums over the Fermi surface are at 300 K, without spin–orbit coupling. The plasma frequency is Drude's, unscreened. All electrons are taken to have one mean free path λ, which isn't calculated. Correlations that make electrons heavier are left out."], "structure": {"cell": {"a": 5.911, "b": 6.829, "c": 7.213, "alpha": 61.17, "beta": 68.93, "gamma": 67.27}, "sites": [["Ag", "2i", 0.0718, 0.2389, 0.1248], ["Ag", "2i", 0.1205, 0.1809, 0.6025], ["Ag", "2i", 0.3848, 0.8637, 0.9666], ["Te", "2i", 0.36, 0.8584, 0.4176], ["S", "2i", 0.1334, 0.5812, 0.184]], "relaxed_in": "r²SCAN", "starting_structure": "a calculated one from the Alexandria database"}, "values": {"plasma_frequency_eV": 2.78, "rms_fermi_velocity_1e5_m_per_s": 5.23, "resistivity_times_mean_free_path_1e-16_ohm_m2": 34.8, "lowest_plasma_frequency_eV": 0.78, "highest_plasma_frequency_eV": 4.51, "resistivity_times_mean_free_path_along_best_axis_1e-16_ohm_m2": 13.4, "resistivity_times_mean_free_path_along_worst_axis_1e-16_ohm_m2": 367}, "ground_state": {"method": "r²SCAN", "program": "dft", "energy_above_hull_meV_per_atom": 59, "magnetic_order": "none"}, "notes_on_the_results": {"notes": ["The plasma frequency is 4.51 eV at 3° from a, 1.50 at 13° from [1−1−1] and 0.78 at 9° from [01−1], with a root mean square of 2.78. On their own k-mesh, these sums have 0.25 states per eV and atom at the Fermi level.", "The resistivity times λ is 13.4 × 10⁻¹⁶ Ω m² along a, 113 at 14° from [1−1−1] and 367 at 9° from [01−1], with a harmonic mean of 34.8."]}, "run_times": {"this_property": ["r²SCAN single point with band energies, 6 runs (10 atoms, 216 k-points): from 19 s (bands at 170 k-points) to 29 s (bands at 496 k-points) on 16 vCPUs (AMD EPYC), summing to 2.5 min.", "BoltzTraP2, band interpolation and Boltzmann transport, 3 runs (10 atoms, 3 bands): from 3 s (170 irreducible k-points) to 8 s (1,353 irreducible k-points) on 4 vCPUs (AMD EPYC), summing to 14 s.", "Together these used 41 vCPU-minutes."]}}